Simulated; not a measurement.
{"formula": "LiNpNSe", "space_group": "R-3m", "property": "refractive index and optical absorption", "method": {"name": "r²SCAN by independent particles, moved to HSE06's gap, without excitons, local fields, phonons or spin–orbit coupling", "program": "dft", "known_error": "We have no test on magnets, and in our tests on 54 other crystals with direct gaps over 1.2 eV, it missed the refractive index measured below the gap by 3% on average."}, "notes": ["Spin–orbit coupling, which is left out, splits a partly filled f shell, and may change the gap and this spectrum markedly.", "The onsets share the error of HSE06's gap. We have no test on such magnets, and in our tests on four magnetic dioxides of actinides HSE06 missed the measured gap by 0.3 eV on average.", "Coordinates of k are in the reciprocal axes of the conventional cell.", "The remaining notes are on the crystal's structure and ground state.", "A partly filled 5f shell has several states in r²SCAN, and a calculation can end in one that is up to 0.1 eV per atom above the lowest, with another gap and another ranking of the magnetic orders.", "The ground state's moments on neptunium are the spins alone, without the orbital moments that spin–orbit coupling brings. The real moments on neptunium, and their order, may be quite different, or they may vanish.", "r²SCAN puts the filled 5f levels of neptunium too high and the empty ones too low, so the real gap may be much wider than r²SCAN's.", "With spin–orbit coupling a gap in r²SCAN is usually too narrow, so it needn't be nearer the real one than the gap without.", "r²SCAN can choose the wrong magnetic order, or give one to a crystal that really has none."], "caution": "Some of these results are doubtful; see the notes after them.", "structure": {"cell": {"a": 3.904, "c": 31.591}, "sites": [["Li", "6c", 0, 0, 0.1938], ["Np", "6c", 0, 0, 0.378], ["N", "6c", 0, 0, 0.3054], ["Se", "6c", 0, 0, 0.1104]], "relaxed_in": "r²SCAN", "starting_structure": "a calculated one from the Alexandria database"}, "values": {"refractive_index_at_long_wavelengths": 2.81, "electronic_permittivity": 7.87, "refractive_index_at_589_nm": 3.53, "refractive_index_at_589_nm_by_polarisation": {"across c": 3.8, "along c": 2.93}, "birefringence_at_long_wavelengths": 0.232, "birefringence_at_589_nm": 0.868, "abbe_number": null, "onset_of_direct_absorption_at_1_per_μm_eV": 2.1, "onset_above_band_gap_eV": 0.22, "onset_of_direct_absorption_at_10_per_μm_eV": 2.24, "direct_absorption_at_589_nm_per_μm": 1.1, "efficiency_of_an_ideal_solar_cell_0.5_μm_thick_by_direct_absorption_percent": 20.6}, "ground_state": {"method": "r²SCAN", "program": "dft", "energy_above_hull_meV_per_atom": 37, "magnetic_order": "antiferromagnetic"}, "notes_on_the_results": {"notes": ["Every transition is moved up by 1.18 eV, which makes the least direct gap 1.88 eV, as in HSE06. That is also its band gap.", "The transition across r²SCAN's least direct gap, at a point near k = (0.33, 0.34, 0.25), is forbidden or nearly so: its Kane energy 2|p|²/m is under 0.01 eV. No transition at that point up to 3.0 eV higher has a mean Kane energy of 1 eV.", "Some polarisation reaches 1 per μm at 2.00 eV, and at 2.10 eV all of them do, a spread of 0.10 eV. By axis, it is first reached at 2.10 eV across c and 2.00 eV along c.", "Up to 9 eV, the mean ε₂, smoothed by 0.1 eV, has 6 peaks, of which the lowest in energy and the most prominent are 6.6 at 2.4 eV, 7.4 at 2.9 eV, 6.4 at 4.6 eV and 6.3 at 5.8 eV.", "Light of 589 nm lies above the direct gap, so the index there is the real part of a complex one, which we haven't tested and which can change fast with the wavelength. The mean index doesn't rise from 656 nm to 486, where it is 3.23 and 3.02, so it has no Abbe number.", "Sunlight (AM1.5G) offers 17.5 mA/cm² above the band gap of 1.88 eV, of which a film 500 nm thick on a mirror, with no reflection at its front, absorbs 14.2. With only the radiative loss of a perfect absorber with that gap, a film's efficiency would be 20.6%. That is as uncertain as the absorption near the edge.", "The shift exceeds the gap that it corrects, so the strength of the absorption near the edge is uncertain. Where that absorption is strong, the index is uncertain too, even at long wavelengths. In a magnet one shift for all transitions is crude, and those within an ion's own shell, which colour many such crystals, are missing. With Np, spin–orbit coupling could lower the edge by anything from almost nothing to about 1.2 eV, and no value from this spectrum is corrected for that. If p, d or f levels of Np form a band edge, spin–orbit coupling mixes them, which can brighten a weak or forbidden transition, though not one that parity forbids, and can shrink the spread between polarisations. r²SCAN misplaces the f levels of Np, so the transitions from or to them are unreliable."]}, "run_times": {"this_property": ["HSE06 single point with band energies, 2 runs (8 atoms, 64 k-points, bands at 3 k-points, spin-polarised): 2.3 to 4.0 min each on 16 vCPUs (Intel Xeon).", "PBEsol+U single point, 2 runs (8 atoms, 25 k-points, spin-polarised): 8 to 13 s each on 4 vCPUs (Intel Xeon).", "PBEsol+U search for the lowest filling of the orbitals (8 atoms, 25 k-points, spin-polarised, light settings): 32 s on 4 vCPUs (Intel Xeon).", "r²SCAN single point with independent-particle optics, 2 runs (8 atoms, 338 k-points, spin-polarised): 1.8 min (1 k-point for the optics, 36 empty bands) and 11 min (53 empty bands, k·p interpolation between the k-points) on 4 vCPUs (Intel Xeon).", "Together these used 2.6 vCPU-hours."]}}